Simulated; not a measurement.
{"formula": "NaYRuH6", "space_group": "F-43m", "property": "point defect", "of": {"defect": "Mg on Na's site"}, "method": {"name": "HSE06 supercell at one k-point, with the atoms held where r²SCAN left them after a search in PBEsol, and corrected for its size", "program": "VASP 6.6.1, with our DFT code for the band gap and the permittivities, and pydefect 0.10.1 for the correction"}, "notes": ["Charges from +1 to −1 were calculated, in a supercell of 72 atoms whose images lie 9.9 Å apart. There, at one mean-value k-point, away from Γ, VASP relaxed ten defect structures with PBEsol, and then, with r²SCAN, the best at each charge that the defect held. A relaxation stops, often at its first step in the second functional, once it is predicted to gain under 4 meV more in the first or 8 meV in the second, and that gain is counted. One that runs out of steps may have up to 50 meV left. The size correction (after Kumagai and Oba) uses a static permittivity of 11.8.", "Only the nearest neighbours are listed, so longer bonds may be left out.", "A shallow level's depth isn't the hybrid's own, since the model takes its mass and permittivity from the study in r²SCAN. In such a compound of Ru, HSE06's gap may be too wide as well as too narrow, and the levels' depths err with it.", "The remaining notes are on the crystal's structure and ground state.", "The gap in r²SCAN is typically 20 to 30% too narrow, by our tests."], "caution": "Some of these results are doubtful; see the notes after them.", "values": {"host_band_gap_eV": 3.95, "stable_charges": [1, 0], "transition_levels": [{"charges": "+1/0", "above_valence_band_eV": 3.88, "below_conduction_band_eV": 0.07, "kind": "shallow donor"}]}, "structure": {"cell": {"a": 6.994}, "sites": [["Na", "4a", 0, 0, 0], ["Y", "4b", 0.5, 0.5, 0.5], ["Ru", "4c", 0.25, 0.25, 0.25], ["H", "24g", 0.0075, 0.25, 0.25]], "relaxed_in": "r²SCAN", "starting_structure": "a calculated one, made by putting other elements into a structure from the Materials Project or the Crystallography Open Database and relaxing it with the learned potential PET-OMat"}, "ground_state": {"method": "r²SCAN", "program": "our DFT code", "energy_above_hull_meV_per_atom": 0, "magnetic_order": "none"}, "notes_on_the_results": {"notes": ["VASP then ran HSE06 on two of the defect's structures and on the perfect cell, with the atoms held. Those are the states that were stable in r²SCAN or might become so, and the hybrid hasn't tested any other charge. The valence-band top is the perfect cell's highest level, moved by r²SCAN's step from its k-point to the true top, and the gap of 3.9 eV is HSE06's by our DFT code.", "As the Fermi level rises through the gap, the defect's charge goes from +1 to 0. (+1/0) is shallow: no deeper state of its electron was found, and a hydrogen-like model with a calculated band mass of 0.66 free-electron masses binds it by roughly 0.065 eV. No negative state was found to be stable in the gap.", "Counting from the valence-band top, the study from r²SCAN's energies, in the same gap, has (+1/0) shallow, about 0.065 eV from the conduction-band bottom by a hydrogen-like model.", "At a charge of +1, it has 12 H at 2.41 to 2.45 Å, where Na had 12 H at 2.47 Å.", "In HSE06 some of the charge is in a band at a charge of 0, so that state is left out.", "This method can miss carriers that trap themselves on low-spin Co in its oxides, so it may miss one on Ru here, and a shallow level may in truth be deep. At a charge of −1 the extra electrons spread widely from each of the search's usual starting structures that settled in PBEsol, whose conduction band lies too low. So four distorted starting structures were relaxed again at a k-point where that band lies 0.33 eV higher. None gave a settled structure with those electrons localised in the gap. A DX centre isn't ruled out.", "These further numbers aren't settled. A state at a charge of 0 isn't counted, since some of the charge is in a band. If it is counted, then by HSE06's own states, at +1 and 0, (+1/0) lies 0.03 eV below the conduction-band bottom. The energy of so spread an electron depends on the cell. At its one k-point, the perfect crystal's lowest empty level lies 0.43 eV above the conduction-band bottom, and the electron gains up to 0.19 eV by exchange with itself."], "on_the_method": {"known_error": "Twenty donors' levels were 0.13 eV from measured ones on average, but the eight deeper than 0.1 eV were 0.3 off and the worst 1.2."}}, "run_times": {"this_property": ["Our DFT code, r²SCAN single point (9 atoms, 5×5×5 k-mesh): 5 s on 4 vCPUs (Intel Xeon).", "Our DFT code, HSE06 single point with band energies (9 atoms, 5×5×5 k-mesh, bands at 3 k-points): 11 s on 16 vCPUs (Intel Xeon).", "Our DFT code, r²SCAN single point with band energies (9 atoms, 6×6×6 k-mesh, bands at 4 k-points): 8 s on 4 vCPUs (Intel Xeon).", "Our DFT code, r²SCAN DFPT Γ-point phonons, permittivity and Born charges with their ground state (9 atoms, 6×6×6 k-mesh, further k-points of its own for the field's response): 20 s on 16 vCPUs (Intel Xeon).", "pydefect, finite-size charge corrections, 10 runs: 2 to 3 s each on 4 vCPUs (AMD EPYC), summing to 26 s.", "Its runs, timed or not, include those on the perfect crystal, and the semilocal search for the defect's structures."]}}